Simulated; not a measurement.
{"formula": "TiAl2Si", "space_group": "I4/mmm", "property": "electric field gradients and quadrupole couplings", "method": {"name": "r²SCAN", "program": "dft", "known_error": "In our tests on 74 crystals, 83 quadrupole couplings of various elements lay typically 10% from the measured ones, and within 25% four times in five, though small ones can be far off."}, "notes": ["The gradients are for atoms at rest. Vzz is the tensor's principal value of largest size. A coupling is the size of eQVzz/h, for the isotope's tabulated quadrupole moment Q (Stone, IAEA, INDC(NDS)-0833, 2021)."], "caution": "Some of these results are doubtful; see the notes after them.", "structure": {"cell": {"a": 3.723, "c": 8.553}, "sites": [["Ti", "2a", 0, 0, 0], ["Al", "4d", 0, 0.5, 0.25], ["Si", "2b", 0, 0, 0.5]], "relaxed_in": "r²SCAN", "starting_structure": "a calculated one from the Alexandria database"}, "values": {"sites": {"Ti": {"Vzz_1e21_V_per_m2": -3.53, "asymmetry": 0.0, "isotope": "49Ti", "quadrupole_coupling_size_MHz": 21.1, "highest_NQR_line_MHz": 4.52}, "Al": {"Vzz_1e21_V_per_m2": 0.31, "asymmetry": 0.0, "Vzz_axis": "along c", "isotope": "27Al", "quadrupole_coupling_size_MHz": 1.09, "highest_NQR_line_MHz": 0.328}, "Si": {"Vzz_1e21_V_per_m2": 6.15, "asymmetry": 0.0}}}, "ground_state": {"method": "r²SCAN", "program": "dft", "energy_above_hull_meV_per_atom": 28, "magnetic_order": "none"}, "notes_on_the_results": {"notes": ["By Löwdin's projections, Al's p orbital along the axis of Vzz holds 0.78 electrons, and the two across it 0.74 each on average. These counts move charge from anions to cations, so they compare only between sites with like neighbours, and to about 0.03 electron. In our tests an imbalance of under 0.2 electron followed the gradient poorly.", "At Ti and Si, a coarser mesh of k-points may change the gradient by up to a quarter, or by 0.04 × 10²¹ V/m² where it is small."]}, "run_times": {"this_property": ["r²SCAN single point with electric field gradients (4 atoms, 16,200 k-points): 10 s on 16 vCPUs (AMD EPYC).", "r²SCAN single point with electric field gradients (4 atoms, 6,912 k-points): 13 s on 4 vCPUs (AMD EPYC).", "r²SCAN single point (4 atoms, 3,888 k-points): 9 s on 4 vCPUs (AMD EPYC).", "Together these used 4.1 vCPU-minutes."]}}